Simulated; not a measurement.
{"series": "Knocking Cu, kicked with any ligands of its own, off bare Cu(111), along the normal, after a modification (9 in the cell, or 13.7 per nm²)", "what_changes": "the modifier, and with it the site", "about": "These values are gathered from the members' own records, and the series may have further members that aren't given here. A pair of members is compared in the methods that have both. The methods disagree on it if two put it in opposite orders, each by more than any stated margin, and it's otherwise too close to tell if one is within that margin. Signs are counted likewise. A percentage is null where the mean size is within the margin. Agreement between methods doesn't show that they're right.", "quantities": [{"quantity": "the least kick that takes it off, in eV", "methods_and_checks": ["Molecular dynamics in r²SCAN in VASP, on few k-points, with each threshold found to within 3%. Where surfaces are compared, each has one site, chosen for its few bonds to the host, and beside a foreign atom if any is. It needn't be the easiest site. A group's atoms all get the same velocity, and the threshold for a recoil of just one of them could be quite different. A sample was searched again in other functionals. Three thresholds in r²SCAN were checked against electron-beam damage. A threshold's largest part is the energy to free an atom, which was checked by 24 elements' cohesive energies, without zero-point or spin–orbit terms. In r²SCAN those are a mean of 0.36 eV (6%) off, and the differences between elements 0.51 eV (25%), of which 94% have the right sign. The three thresholds meet the marks that were set beforehand, but those differences miss theirs, of 20%, so a comparison between elemental solids is rough."], "members": [{"member": "added Br: Cu from atom 51, with 4 bonds to Br", "note": "The search was stopped before any trial had given a result, for want of computing time. It probably has to squeeze past another atom."}, {"member": "added Cl: Cu from atom 59, with 4 bonds to Cl", "note": "A kick of 7.643 eV lifted a chain or cluster that spans the cell. Every cell is kicked alike, so a lone recoil wouldn't do that, and this cell is too small to give its threshold. It probably has to squeeze past another atom."}, {"member": "added H: Cu from atom 52, with 12 bonds to Cu and H", "r²SCAN": 5.5}, {"member": "added O: Cu from atom 57, with 6 bonds to Cu and O", "note": "It probably has to squeeze past another atom. Its own record lists doubts.", "r²SCAN": 7.77}]}, {"quantity": "the frozen removal energy, in eV", "methods_and_checks": ["In VASP, on few k-points. The energy to take the kicked atoms far away with every atom frozen, theirs and the slab's, as single points on the r²SCAN structure. The slab and the free atoms are each neutral, and each the lowest that a few starting spins led to. The other methods start from r²SCAN's electronic states, and only rVV10 has long-range dispersion. Nothing relaxes, so it's more than a desorption energy. It can't be measured."], "members": [{"member": "added Br: Cu from atom 51, with 4 bonds to Br", "r²SCAN": 4.88, "r²SCAN+rVV10": 5.07, "PBEsol": 5.02, "RPBE": 3.74}, {"member": "added Cl: Cu from atom 59, with 4 bonds to Cl", "r²SCAN": 5.25, "r²SCAN+rVV10": 5.43, "PBEsol": 5.26, "RPBE": 3.97}, {"member": "added H: Cu from atom 52, with 12 bonds to Cu and H", "r²SCAN": 5.24, "r²SCAN+rVV10": 5.5, "PBEsol": 5.52, "RPBE": 4.03}, {"member": "added O: Cu from atom 57, with 6 bonds to Cu and O", "note": "Its own record lists doubts.", "r²SCAN": 4.88, "r²SCAN+rVV10": 5.22, "PBEsol": 5.02, "RPBE": 3.67}], "agreement": {"margin": 0.1, "all methods": {"on_each_member's_sign": {"agree": 4, "disagree": 0}, "on_each_pair's_order": {"agree": 4, "disagree": 0, "too_close_to_tell": 2}}, "r²SCAN+rVV10 against r²SCAN": {"on_each_member's_sign": {"agree": 4, "disagree": 0}, "on_each_pair's_order": {"agree": 4, "disagree": 0, "too_close_to_tell": 2}, "mean_difference": 0.242, "mean_absolute_difference_as_percent_of_the_mean_size": 4.8, "mean_absolute_difference_in_changes_between_members_as_percent_of_their_mean_size": 37.4}, "PBEsol against r²SCAN": {"on_each_member's_sign": {"agree": 4, "disagree": 0}, "on_each_pair's_order": {"agree": 4, "disagree": 0, "too_close_to_tell": 2}, "mean_difference": 0.142, "mean_absolute_difference_as_percent_of_the_mean_size": 2.8, "mean_absolute_difference_in_changes_between_members_as_percent_of_their_mean_size": 55.1}, "RPBE against r²SCAN": {"on_each_member's_sign": {"agree": 4, "disagree": 0}, "on_each_pair's_order": {"agree": 4, "disagree": 0, "too_close_to_tell": 2}, "mean_difference": -1.21, "mean_absolute_difference_as_percent_of_the_mean_size": 23.9, "mean_absolute_difference_in_changes_between_members_as_percent_of_their_mean_size": 28.6}}}]}